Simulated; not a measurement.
{"material": "TaN on CdTe(001)", "family": "semiconductors under one contact", "design": {"semiconductor": "CdTe", "face": "(001)", "contact": "TaN"}, "name": "TaN on CdTe(001)", "semiconductor": "CdTe", "semiconductor_face": "(001)", "contact": "TaN", "contact_structure": "rock salt", "contact_space_group": "Fm-3m", "spin": "none, so any magnetic order is left out", "terminating_element": null, "segregated_element": null, "method": "Periodic cells of alternating semiconductor and contact, each with two interfaces and its own orientation of the contact, which takes the strain. The learned potential PET-MAD chose each cell's endings and arrangement. Our DFT code then relaxed all but the semiconductor's middle in r²SCAN (PAW, 480 eV). A barrier joins r²SCAN's Fermi level to the bulk's HSE06 band edges through the electrostatic potential in that middle, with spin–orbit coupling in the valence edge. It and the interface energy are means of the cell's two interfaces. The interface energy is against the bulk semiconductor and a bulk supercell of the strained contact that is free to distort, at the chemical potentials given, which are in the middle of any range that is left free, and against the pure element for any added atoms. That supercell has the area in which the cell was searched, and is at least 8 Å thick. The interface energy with no reservoir has each cell at the potentials that favour it least, of those that the two crystals allow. A relaxation has settled once its forces are under 0.12 eV/Å and the next step promises under 0.03 eV, or once they are under 0.35 eV/Å and two steps have gained under 0.03 eV.", "check_against_measurements": {"summary": "The calculated electron barriers were compared with 84 published values, for cleanly laid metals and a few silicides on 16 semiconductors, and their difference between two semiconductors under one contact was 0.42 eV off (root mean square), or 0.38 eV without two partly finished cases. Diamond, SiC, GaN and ZnO were then set aside, as their barriers had been 0.6 to 1.2 eV off in separate checks of changing the contact, and on the other eleven it was 0.30 eV off, against 0.58 eV for predicting none, with barriers that were 0.16 eV too low on average, and nearly 0.4 eV on ZnS, ZnTe and CdTe. The difference between two contacts on one III–V crystal was worse than predicting none, and so was that between two nitrides or other such compounds on Si or Ge. On Ge, counting a later comparison, six of the seven contacts that were calculated under 0.35 eV measure 0.49 to 0.60. The ordered alloys, InAs, GaSb, AlSb, AlP, BP, BAs, BeTe, CdSe, the polar faces of CdS, compound contacts on any of these but Si and Ge, hole barriers, interface energies and the effect of changing the face are unchecked.", "properties": {"electron barrier": {"bar": "missed, with an error in a change of 0.42 eV, against a bar of 0.40 and 1.50 for predicting no change, once two partly finished cases are counted", "least_change_taken_as_resolved": "0.45 eV"}}, "failed": {"a barrier's change between two contacts on one III–V crystal": "an error in a change of 0.22 eV, against a bar of 0.40 and 0.17 for predicting no change", "a barrier's change between two nitrides or other such compounds on Si or Ge": "an error in a change of 0.36 eV, against a bar of 0.40 and 0.26 for predicting no change"}}, "notes": ["every interface is clean and at 0 K; the search lets the outer 3 to 4 Å of each crystal mix, which for a reactive metal can take up most or all of the contact, as that may be only 11 Å thick", "the search is short and can miss the lowest arrangement, and the barriers have no image lowering or band bending", "the k-mesh is shifted to leave out the zone's centre, so states at a band's very edge aren't sampled; a negative barrier means that the Fermi level lies in the band, and its size is rough", "VASP supplied the band edges' small steps from the k-mesh to the true extrema, and the spin–orbit shift"], "caution": "Some of these results are doubtful; see the notes after them.", "electron_barrier_eV": 0.41, "hole_barrier_eV": 0.83, "hse06_band_gap_eV": 1.24, "interface_energy_J_per_m2": 0.68, "interface_energy_with_no_reservoir_J_per_m2": 1.4, "values_are": "means over the cells", "cells_without_a_result": 0, "barrier_standard_error_eV": 0.12, "barrier_standard_error_is": "from the difference between a cell's two interfaces", "chemical_potentials_against_the_elements_eV": {"Cd": -0.57, "Te": -0.57, "Ta": -0.96, "N": -0.96}, "cells": [{"contact_face": "(100)", "contact_strains_percent": [-0.5, -0.5], "area_angstrom2": 86.1, "formula": "Cd28N54Ta51Te34", "electron_barrier_eV": 0.22, "hole_barrier_eV": 1.03, "interface_energy_J_per_m2": 0.62, "rough_electron_barriers_at_the_semiconductors_upper_and_lower_faces_from_the_field_in_its_middle_eV": [0.06, 0.37], "k_mesh": [4, 4, 1], "largest_force_eV_per_angstrom": 0.103, "relaxation_settled": true, "thickest_mixed_layer_angstrom": 0.0, "contact_atoms": 105, "contact_atoms_over_3.6_angstrom_from_the_semiconductors": 78, "structure_from_the_learned_potential": {"lattice_angstrom": [[9.278, 0.0, 0.0], [0.0, 9.278, 0.0], [-3.854, 0.831, 39.688]], "species": ["N", "N", "N", "N", "N", "N", "N", "N", "N", "Ta", "Ta", "Ta", "Ta", "Ta", "Ta", "Ta", "Ta", "Ta", "Ta", "N", "N", "N", "Ta", "Ta", "N", "Ta", "Ta", "N", "Ta", "N", "N", "N", "N", "Ta", "Te", "Te", "Te", "Te", "Te", "Cd", "Cd", "Cd", "Cd", "Te", "Te", "Te", "Te", "Cd", "Cd", "Cd", "Cd", "Te", "Te", "Te", "Te", "Cd", "Cd", "Cd", "Cd", "Te", "Te", "Te", "Te", "Cd", "Cd", "Cd", "Cd", "Te", "Te", "Te", "Te", "Cd", "Cd", "Cd", "Cd", "Te", "Te", "Te", "Te", "Cd", "Cd", "Cd", "Cd", "Te", "Te", "Te", "Te", "Cd", "Cd", "Cd", "Cd", "Te", "Te", "Te", "Te", "Te", "Ta", "N", "N", "N", "N", "N", "N", "N", "Ta", "Ta", "Ta", "N", "Ta", "Ta", "N", "Ta", "Ta", "Ta", "Ta", "Ta", "Ta", "Ta", "Ta", "Ta", "Ta", "Ta", "N", "N", "N", "N", "N", "N", "N", "N", "N", "N", "N", "N", "N", "N", "N", "N", "N", "N", "Ta", "Ta", "Ta", "Ta", "Ta", "Ta", "Ta", "Ta", "Ta", "N", "N", "N", "N", "N", "N", "N", "N", "N", "Ta", "Ta", "Ta", "Ta", "Ta", "Ta", "Ta", "Ta", "Ta"], "cartesian_positions_angstrom": [[7.762, 2.324, -16.632], [1.58, 2.336, -16.569], [4.663, 2.28, -16.559], [1.522, 8.432, -16.574], [1.584, 5.446, -16.57], [7.729, 5.457, -16.554], [7.797, 8.429, -16.562], [4.667, 5.39, -16.53], [4.664, 8.551, -16.533], [3.055, 0.713, -16.366], [6.28, 0.708, -16.336], [6.254, 3.898, -16.338], [3.095, 3.902, -16.362], [0.008, 6.902, -16.317], [0.025, 0.786, -16.294], [0.012, 3.867, -16.291], [3.217, 6.967, -16.281], [6.098, 6.97, -16.216], [4.508, 2.309, -14.421], [2.831, 6.954, -14.408], [6.323, 1.014, -14.324], [6.509, 6.957, -14.34], [1.605, 8.615, -14.289], [1.47, 2.316, -14.254], [6.325, 3.61, -14.326], [7.74, 8.646, -14.296], [1.615, 5.294, -14.285], [3.097, 0.818, -14.261], [7.74, 5.269, -14.297], [3.104, 3.81, -14.257], [0.017, 6.956, -14.175], [9.213, 3.768, -14.01], [9.21, 0.871, -14.016], [7.701, 2.315, -13.4], [2.053, 2.313, -11.513], [7.178, 0.153, -11.488], [7.178, 4.486, -11.492], [2.139, 5.322, -11.437], [2.138, 8.584, -11.44], [4.654, 4.659, -10.049], [4.65, 9.249, -10.049], [0.007, 4.667, -9.627], [0.012, 9.262, -9.626], [4.64, 2.315, -8.37], [4.684, 6.956, -8.315], [9.282, 2.325, -8.066], [9.256, 6.964, -8.013], [6.876, 2.318, -6.555], [6.877, 6.958, -6.507], [2.411, 2.319, -6.549], [2.415, 6.958, -6.556], [6.959, 4.639, -4.92], [6.959, 9.278, -4.92], [2.32, 4.639, -4.92], [2.32, 9.278, -4.92], [0.0, 0.0, -3.28], [0.0, 4.639, -3.28], [4.639, 0.0, -3.28], [4.639, 4.639, -3.28], [0.0, 2.32, -1.64], [0.0, 6.959, -1.64], [4.639, 2.32, -1.64], [4.639, 6.959, -1.64], [2.32, 6.959, 0.0], [2.32, 2.32, 0.0], [6.959, 6.959, 0.0], [6.959, 2.32, 0.0], [2.32, 9.278, 1.64], [2.32, 4.639, 1.64], [6.959, 9.278, 1.64], [6.959, 4.639, 1.64], [4.639, 4.639, 3.28], [4.639, 0.0, 3.28], [9.278, 4.639, 3.28], [9.278, 0.0, 3.28], [4.639, 6.959, 4.92], [4.639, 2.32, 4.92], [9.278, 6.959, 4.92], [9.278, 2.32, 4.92], [6.962, 2.423, 6.552], [6.96, 6.877, 6.496], [2.32, 2.4, 6.548], [2.322, 6.833, 6.551], [6.953, 9.258, 8.0], [2.309, 9.255, 8.038], [6.95, 4.696, 8.319], [2.307, 4.615, 8.402], [9.25, -0.026, 9.604], [4.648, -0.004, 9.602], [9.236, 4.67, 10.068], [4.661, 4.625, 10.051], [8.63, 2.141, 11.429], [5.383, 2.117, 11.422], [4.474, 7.18, 11.493], [0.146, 7.197, 11.54], [2.309, 1.829, 11.533], [2.322, 7.714, 13.444], [6.973, 9.29, 14.063], [3.768, 9.201, 14.098], [6.921, 6.252, 14.174], [0.885, 9.199, 14.208], [3.935, 3.159, 14.205], [6.939, 3.116, 14.236], [0.83, 3.102, 14.272], [8.456, 7.716, 14.303], [2.388, 1.529, 14.308], [8.522, 1.748, 14.303], [3.758, 6.239, 14.302], [5.405, 1.541, 14.297], [5.322, 7.774, 14.32], [1.054, 6.38, 14.384], [5.57, 4.681, 14.423], [2.332, 4.55, 14.466], [7.054, 9.355, 16.295], [3.908, 0.034, 16.328], [6.98, 6.19, 16.328], [0.777, 0.002, 16.328], [7.029, 3.117, 16.366], [0.829, 3.189, 16.389], [3.838, 3.059, 16.39], [0.777, 6.192, 16.365], [3.977, 6.299, 16.4], [8.527, 4.674, 16.619], [8.504, 7.746, 16.575], [5.404, 4.604, 16.624], [5.541, 7.84, 16.603], [2.435, 4.755, 16.645], [2.286, 1.535, 16.621], [2.362, 7.769, 16.656], [5.469, 1.591, 16.606], [8.607, 1.615, 16.607], [0.856, 3.222, 18.629], [0.759, 9.235, 18.587], [0.818, 6.226, 18.61], [7.026, 3.121, 18.6], [7.077, 9.388, 18.549], [6.929, 6.18, 18.574], [3.849, 3.056, 18.586], [3.901, 9.329, 18.568], [3.99, 6.305, 18.631], [5.462, 1.576, 18.877], [5.528, 7.845, 18.867], [5.403, 4.633, 18.887], [2.288, 1.54, 18.875], [2.365, 7.773, 18.868], [2.439, 4.731, 18.89], [8.621, 1.606, 18.877], [8.486, 7.721, 18.875], [8.527, 4.708, 18.88], [8.462, 1.575, 21.107], [8.58, 7.817, 21.101], [8.6, 4.663, 21.128], [5.451, 1.598, 21.162], [5.436, 7.7, 21.106], [5.446, 4.766, 21.168], [2.443, 1.614, 21.109], [2.334, 7.818, 21.164], [2.312, 4.625, 21.115], [3.927, 9.291, 20.849], [3.828, 6.233, 20.865], [3.956, 3.173, 20.864], [0.835, 9.378, 20.863], [0.838, 6.244, 20.863], [0.799, 3.058, 20.858], [6.949, 9.295, 20.846], [7.046, 6.223, 20.853], [6.969, 3.183, 20.855]]}, "structure_relaxed_in_r2scan": {"lattice_angstrom": [[9.278, 0.0, 0.0], [0.0, 9.278, 0.0], [-3.729, 0.552, 39.747]], "species": ["N", "N", "N", "N", "N", "N", "N", "N", "N", "Ta", "Ta", "Ta", "Ta", "Ta", "Ta", "Ta", "Ta", "Ta", "Ta", "N", "N", "N", "Ta", "Ta", "N", "Ta", "Ta", "N", "Ta", "N", "N", "N", "N", "Ta", "Te", "Te", "Te", "Te", "Te", "Cd", "Cd", "Cd", "Cd", "Te", "Te", "Te", "Te", "Cd", "Cd", "Cd", "Cd", "Te", "Te", "Te", "Te", "Cd", "Cd", "Cd", "Cd", "Te", "Te", "Te", "Te", "Cd", "Cd", "Cd", "Cd", "Te", "Te", "Te", "Te", "Cd", "Cd", "Cd", "Cd", "Te", "Te", "Te", "Te", "Cd", "Cd", "Cd", "Cd", "Te", "Te", "Te", "Te", "Cd", "Cd", "Cd", "Cd", "Te", "Te", "Te", "Te", "Te", "Ta", "N", "N", "N", "N", "N", "N", "N", "Ta", "Ta", "Ta", "N", "Ta", "Ta", "N", "Ta", "Ta", "Ta", "Ta", "Ta", "Ta", "Ta", "Ta", "Ta", "Ta", "Ta", "N", "N", "N", "N", "N", "N", "N", "N", "N", "N", "N", "N", "N", "N", "N", "N", "N", "N", "Ta", "Ta", "Ta", "Ta", "Ta", "Ta", "Ta", "Ta", "Ta", "N", "N", "N", "N", "N", "N", "N", "N", "N", "Ta", "Ta", "Ta", "Ta", "Ta", "Ta", "Ta", "Ta", "Ta"], "cartesian_positions_angstrom": [[7.698, 2.31, -16.629], [1.522, 2.318, -16.49], [4.585, 2.313, -16.437], [1.453, 8.425, -16.685], [1.441, 5.481, -16.664], [7.687, 5.53, -16.635], [7.682, 8.391, -16.651], [4.596, 5.418, -16.584], [4.6, 8.494, -16.598], [2.976, 0.619, -16.332], [6.245, 0.716, -16.312], [6.236, 3.922, -16.31], [2.979, 4.005, -16.321], [-0.047, 6.973, -16.249], [-0.078, 0.719, -16.271], [-0.098, 3.909, -16.26], [3.043, 6.953, -16.284], [6.079, 6.948, -16.203], [4.478, 2.317, -14.372], [2.781, 6.956, -14.413], [6.22, 1.007, -14.271], [6.416, 6.957, -14.341], [1.6, 8.684, -14.319], [1.415, 2.321, -14.178], [6.223, 3.618, -14.266], [7.588, 8.709, -14.31], [1.606, 5.218, -14.315], [3.108, 0.84, -14.255], [7.594, 5.198, -14.304], [3.118, 3.792, -14.24], [-0.024, 6.955, -14.295], [9.101, 3.699, -14.055], [9.097, 0.934, -14.064], [7.616, 2.313, -13.378], [2.068, 2.315, -11.448], [7.171, 0.164, -11.483], [7.177, 4.466, -11.477], [2.158, 5.394, -11.44], [2.155, 8.514, -11.446], [4.618, 4.655, -10.096], [4.613, 9.257, -10.095], [0.064, 4.659, -9.667], [0.063, 9.258, -9.672], [4.625, 2.318, -8.372], [4.677, 6.957, -8.318], [9.277, 2.318, -8.078], [9.24, 6.96, -8.024], [6.865, 2.319, -6.582], [6.862, 6.959, -6.527], [2.398, 2.319, -6.572], [2.4, 6.959, -6.584], [6.959, 4.639, -4.92], [6.959, 9.278, -4.92], [2.32, 4.639, -4.92], [2.32, 9.278, -4.92], [0.0, 0.0, -3.28], [0.0, 4.639, -3.28], [4.639, 0.0, -3.28], [4.639, 4.639, -3.28], [0.0, 2.32, -1.64], [0.0, 6.959, -1.64], [4.639, 2.32, -1.64], [4.639, 6.959, -1.64], [2.32, 6.959, 0.0], [2.32, 2.32, 0.0], [6.959, 6.959, 0.0], [6.959, 2.32, 0.0], [2.32, 9.278, 1.64], [2.32, 4.639, 1.64], [6.959, 9.278, 1.64], [6.959, 4.639, 1.64], [4.639, 4.639, 3.28], [4.639, 0.0, 3.28], [9.278, 4.639, 3.28], [9.278, 0.0, 3.28], [4.639, 6.959, 4.92], [4.639, 2.32, 4.92], [9.278, 6.959, 4.92], [9.278, 2.32, 4.92], [6.961, 2.353, 6.563], [6.959, 6.854, 6.512], [2.317, 2.409, 6.552], [2.319, 6.952, 6.59], [7.0, 9.214, 8.042], [2.331, 9.347, 8.156], [6.947, 4.641, 8.278], [2.296, 4.654, 8.315], [9.261, 0.082, 9.726], [4.707, 0.073, 9.673], [9.239, 4.662, 10.014], [4.633, 4.597, 9.993], [8.658, 2.204, 11.479], [5.525, 2.156, 11.42], [4.456, 7.11, 11.406], [0.158, 7.133, 11.485], [2.409, 2.512, 11.69], [2.318, 7.393, 13.403], [6.978, 9.052, 13.974], [3.71, 8.861, 14.004], [6.993, 6.007, 14.157], [0.92, 8.895, 14.126], [4.061, 2.816, 14.307], [6.948, 2.794, 14.331], [0.895, 2.84, 14.357], [8.422, 7.523, 14.263], [2.473, 1.242, 14.321], [8.613, 1.494, 14.347], [3.784, 5.958, 14.166], [5.439, 1.195, 14.261], [5.304, 7.506, 14.23], [1.063, 6.124, 14.369], [5.636, 4.473, 14.423], [2.435, 4.213, 14.357], [7.105, 9.047, 16.22], [3.973, -0.259, 16.24], [7.051, 5.856, 16.284], [0.881, -0.175, 16.248], [7.068, 2.827, 16.374], [0.724, 2.859, 16.397], [3.836, 2.925, 16.383], [0.954, 5.962, 16.312], [3.972, 5.927, 16.302], [8.599, 4.44, 16.633], [8.622, 7.457, 16.489], [5.496, 4.334, 16.633], [5.569, 7.485, 16.504], [2.327, 4.413, 16.66], [2.386, 1.343, 16.605], [2.402, 7.511, 16.606], [5.487, 1.327, 16.54], [8.588, 1.279, 16.676], [0.838, 2.847, 18.696], [0.849, 9.01, 18.59], [0.853, 5.982, 18.636], [7.032, 2.855, 18.69], [7.034, 9.039, 18.511], [7.014, 5.96, 18.552], [3.961, 2.858, 18.644], [3.967, 9.041, 18.525], [3.927, 5.952, 18.579], [5.495, 1.283, 18.875], [5.494, 7.503, 18.78], [5.479, 4.43, 18.931], [2.428, 1.285, 18.91], [2.417, 7.516, 18.84], [2.381, 4.404, 18.957], [8.582, 1.261, 18.937], [8.553, 7.495, 18.85], [8.559, 4.447, 18.904], [8.588, 1.336, 21.185], [8.596, 7.499, 21.043], [8.609, 4.41, 21.193], [5.483, 1.325, 21.14], [5.497, 7.503, 20.998], [5.485, 4.397, 21.184], [2.386, 1.343, 21.173], [2.359, 7.498, 21.095], [2.411, 4.39, 21.205], [3.902, 9.017, 20.834], [3.944, 5.971, 20.849], [3.947, 2.856, 20.916], [0.85, 9.08, 20.886], [0.875, 5.931, 20.893], [0.846, 2.874, 20.896], [7.017, 9.064, 20.816], [7.031, 5.938, 20.841], [7.075, 2.882, 20.933]]}}, {"contact_face": "(110)", "contact_strains_percent": [5.5, -0.5], "area_angstrom2": 86.1, "formula": "Cd28N55Ta47Te32", "electron_barrier_eV": 0.58, "hole_barrier_eV": 0.66, "interface_energy_J_per_m2": 0.74, "rough_electron_barriers_at_the_semiconductors_upper_and_lower_faces_from_the_field_in_its_middle_eV": [0.45, 0.71], "k_mesh": [4, 2, 1], "largest_force_eV_per_angstrom": 0.118, "relaxation_settled": true, "thickest_mixed_layer_angstrom": 0.0, "contact_atoms": 102, "contact_atoms_over_3.6_angstrom_from_the_semiconductors": 84, "structure_from_the_learned_potential": {"lattice_angstrom": [[4.639, 4.639, 0.0], [-9.278, 9.278, 0.0], [-0.529, -0.339, 39.334]], "species": ["Ta", "Ta", "Ta", "Ta", "N", "N", "N", "N", "N", "Ta", "N", "Ta", "N", "N", "N", "N", "N", "Ta", "Ta", "N", "Ta", "Ta", "Ta", "Ta", "N", "N", "N", "N", "N", "N", "Ta", "Ta", "Te", "Te", "Te", "Te", "Cd", "Cd", "Cd", "Cd", "Te", "Te", "Te", "Te", "Cd", "Cd", "Cd", "Cd", "Te", "Te", "Te", "Te", "Cd", "Cd", "Cd", "Cd", "Te", "Te", "Te", "Te", "Cd", "Cd", "Cd", "Cd", "Te", "Te", "Te", "Te", "Cd", "Cd", "Cd", "Cd", "Te", "Te", "Te", "Te", "Cd", "Cd", "Cd", "Cd", "Te", "Te", "Te", "Te", "Cd", "Cd", "Cd", "Cd", "Te", "Te", "Te", "Te", "N", "Ta", "Ta", "Ta", "N", "Ta", "N", "N", "N", "N", "N", "Ta", "Ta", "Ta", "N", "Ta", "N", "N", "Ta", "N", "N", "N", "Ta", "N", "N", "N", "N", "N", "N", "Ta", "Ta", "Ta", "Ta", "Ta", "N", "N", "N", "N", "N", "N", "Ta", "Ta", "Ta", "Ta", "Ta", "Ta", "N", "N", "N", "N", "N", "N", "Ta", "Ta", "Ta", "Ta", "Ta", "Ta", "N", "N", "N", "N", "N", "N", "Ta", "Ta", "Ta", "Ta", "Ta", "Ta"], "cartesian_positions_angstrom": [[-2.822, 8.039, -16.877], [-2.007, 2.636, -16.869], [-5.832, 11.028, -16.825], [-8.179, 8.778, -16.824], [-4.334, 9.577, -16.863], [-1.295, 6.456, -16.816], [-0.376, 1.155, -16.776], [1.787, 3.358, -16.82], [-3.371, 4.343, -16.783], [0.438, 5.127, -16.689], [-6.756, 7.134, -16.74], [-5.146, 5.64, -16.539], [-0.79, 3.862, -15.464], [-4.758, 12.305, -15.436], [-7.152, 10.062, -15.39], [-3.833, 6.765, -15.317], [-1.761, 9.243, -15.194], [-0.126, 7.6, -15.184], [2.939, 4.502, -15.154], [1.463, 6.124, -15.098], [0.662, 2.39, -15.041], [-2.382, 5.166, -14.976], [-3.195, 11.026, -14.95], [-2.887, 8.073, -14.048], [-1.413, 6.62, -13.997], [1.93, 3.343, -14.025], [-3.386, 3.88, -13.966], [-4.374, 9.538, -13.95], [-0.665, 1.366, -13.947], [-6.831, 7.468, -13.813], [-6.274, 9.276, -13.79], [2.34, 6.827, -13.32], [-2.302, 8.898, -11.44], [-2.077, 4.36, -11.395], [2.034, 4.946, -11.385], [-6.992, 10.197, -11.329], [4.517, 4.706, -9.971], [-4.502, 4.443, -9.973], [-4.645, 9.291, -9.906], [-0.097, 4.625, -9.484], [-4.676, 6.878, -8.356], [-4.579, 11.669, -8.294], [0.065, 2.225, -8.079], [-0.025, 7.004, -8.04], [-2.272, 11.599, -6.602], [2.458, 2.319, -6.556], [-2.285, 2.316, -6.52], [-2.46, 6.967, -6.575], [-6.959, 9.278, -4.92], [2.32, 4.639, -4.92], [-2.32, 4.639, -4.92], [-2.32, 9.278, -4.92], [0.0, 9.278, -3.28], [-4.639, 9.278, -3.28], [4.639, 4.639, -3.28], [0.0, 4.639, -3.28], [-4.639, 6.959, -1.64], [-4.639, 11.598, -1.64], [0.0, 2.32, -1.64], [0.0, 6.959, -1.64], [-2.32, 2.32, 0.0], [-2.32, 6.959, 0.0], [-2.32, 11.598, 0.0], [2.32, 2.32, 0.0], [-2.32, 4.639, 1.64], [-2.32, 9.278, 1.64], [-6.959, 9.278, 1.64], [2.32, 4.639, 1.64], [4.639, 4.639, 3.28], [0.0, 4.639, 3.28], [0.0, 9.278, 3.28], [-4.639, 9.278, 3.28], [0.0, 2.32, 4.92], [0.0, 6.959, 4.92], [-4.639, 6.959, 4.92], [-4.639, 11.598, 4.92], [-2.323, 11.591, 6.618], [2.334, 2.282, 6.544], [2.319, 6.88, 6.509], [-2.333, 7.056, 6.531], [-2.503, 4.636, 8.023], [2.592, 4.608, 8.135], [-2.238, 9.253, 8.333], [-7.056, 9.317, 8.32], [0.02, 4.598, 9.202], [-4.656, 9.202, 9.824], [0.062, 8.776, 10.067], [0.198, 0.608, 10.3], [-4.266, 6.753, 11.277], [-5.217, 11.755, 11.285], [-1.109, 3.013, 11.368], [0.802, 6.204, 11.405], [-7.638, 9.623, 12.235], [-3.978, 13.126, 13.396], [-6.684, 10.687, 13.531], [-5.387, 7.398, 13.664], [0.346, 8.488, 13.662], [-0.18, 4.526, 13.692], [1.356, 3.025, 13.675], [-1.757, 6.008, 13.711], [-4.999, 9.277, 13.782], [-2.631, 11.583, 13.799], [3.756, 5.124, 13.806], [-3.118, 4.866, 14.686], [-0.791, 7.34, 14.751], [2.416, 4.253, 15.07], [-1.456, 3.512, 15.02], [-3.738, 10.287, 15.001], [0.833, 5.811, 14.974], [-5.279, 11.901, 15.128], [-0.016, 1.88, 14.923], [-7.665, 9.649, 15.088], [-4.451, 6.495, 15.162], [-2.218, 8.826, 15.175], [2.048, 6.86, 16.34], [0.59, 8.553, 16.501], [-1.734, 6.191, 16.588], [-2.619, 11.469, 16.631], [1.262, 2.891, 16.552], [-4.828, 9.214, 16.617], [3.703, 5.415, 16.612], [-3.987, 13.074, 16.563], [-6.394, 10.663, 16.606], [-1.054, 9.996, 16.62], [-3.314, 7.676, 16.642], [-0.196, 4.59, 16.623], [-2.317, 8.942, 18.144], [0.924, 5.989, 18.035], [-5.354, 12.072, 18.03], [-4.618, 6.635, 18.075], [-1.609, 3.474, 17.993], [-7.733, 9.719, 18.138], [0.05, 2.034, 18.13], [-6.144, 8.168, 17.979], [-3.0, 5.124, 18.116], [2.335, 4.279, 17.924], [-3.854, 10.461, 18.161], [-0.675, 7.489, 18.023], [-1.599, 6.259, 19.56], [1.426, 3.109, 19.588], [-4.943, 9.072, 19.593], [0.576, 8.41, 19.594], [3.591, 5.25, 19.513], [-2.454, 11.538, 19.544], [-4.08, 13.039, 19.622], [-0.946, 9.967, 19.5], [2.153, 6.923, 19.655], [-6.363, 10.759, 19.545], [-3.336, 7.601, 19.542], [-0.217, 4.578, 19.401], [-1.357, 3.667, 21.047], [-7.671, 9.76, 20.998], [-4.674, 6.53, 21.104], [0.804, 5.79, 20.936], [-5.398, 12.021, 21.057], [-2.187, 8.958, 21.016], [-3.824, 10.466, 20.991], [-0.605, 7.431, 21.246], [2.427, 4.358, 21.171], [-6.208, 8.1, 21.153], [-2.951, 5.142, 20.953], [0.025, 1.988, 20.958]]}, "structure_relaxed_in_r2scan": {"lattice_angstrom": [[4.639, 4.639, 0.0], [-9.278, 9.278, 0.0], [-0.493, -0.518, 39.47]], "species": ["Ta", "Ta", "Ta", "Ta", "N", "N", "N", "N", "N", "Ta", "N", "Ta", "N", "N", "N", "N", "N", "Ta", "Ta", "N", "Ta", "Ta", "Ta", "Ta", "N", "N", "N", "N", "N", "N", "Ta", "Ta", "Te", "Te", "Te", "Te", "Cd", "Cd", "Cd", "Cd", "Te", "Te", "Te", "Te", "Cd", "Cd", "Cd", "Cd", "Te", "Te", "Te", "Te", "Cd", "Cd", "Cd", "Cd", "Te", "Te", "Te", "Te", "Cd", "Cd", "Cd", "Cd", "Te", "Te", "Te", "Te", "Cd", "Cd", "Cd", "Cd", "Te", "Te", "Te", "Te", "Cd", "Cd", "Cd", "Cd", "Te", "Te", "Te", "Te", "Cd", "Cd", "Cd", "Cd", "Te", "Te", "Te", "Te", "N", "Ta", "Ta", "Ta", "N", "Ta", "N", "N", "N", "N", "N", "Ta", "Ta", "Ta", "N", "Ta", "N", "N", "Ta", "N", "N", "N", "Ta", "N", "N", "N", "N", "N", "N", "Ta", "Ta", "Ta", "Ta", "Ta", "N", "N", "N", "N", "N", "N", "Ta", "Ta", "Ta", "Ta", "Ta", "Ta", "N", "N", "N", "N", "N", "N", "Ta", "Ta", "Ta", "Ta", "Ta", "Ta", "N", "N", "N", "N", "N", "N", "Ta", "Ta", "Ta", "Ta", "Ta", "Ta"], "cartesian_positions_angstrom": [[-2.938, 8.135, -16.987], [-2.055, 2.732, -16.925], [-5.878, 11.07, -16.796], [-8.212, 8.929, -16.874], [-4.405, 9.673, -16.92], [-1.33, 6.622, -16.905], [-0.422, 1.294, -16.769], [1.894, 3.638, -16.847], [-3.297, 4.489, -16.885], [0.382, 5.263, -16.688], [-6.827, 7.187, -16.797], [-5.125, 5.643, -16.549], [-0.824, 3.965, -15.546], [-4.8, 12.366, -15.458], [-7.209, 10.219, -15.416], [-3.891, 6.858, -15.368], [-1.815, 9.303, -15.288], [-0.153, 7.713, -15.234], [2.805, 4.482, -15.066], [1.441, 6.176, -15.134], [0.456, 2.401, -15.043], [-2.522, 5.247, -15.034], [-3.198, 11.132, -15.013], [-2.876, 8.124, -14.109], [-1.467, 6.678, -14.058], [1.788, 3.369, -14.036], [-3.42, 3.944, -13.968], [-4.413, 9.654, -14.033], [-0.733, 1.433, -13.892], [-6.817, 7.54, -13.874], [-6.288, 9.358, -13.85], [2.221, 6.876, -13.293], [-2.328, 8.99, -11.509], [-2.059, 4.451, -11.436], [1.971, 5.147, -11.276], [-6.957, 10.189, -11.367], [4.549, 4.709, -10.013], [-4.51, 4.392, -10.051], [-4.626, 9.271, -9.9], [-0.213, 4.571, -9.403], [-4.687, 6.852, -8.373], [-4.58, 11.665, -8.306], [0.053, 2.171, -8.044], [-0.055, 7.009, -8.044], [-2.276, 11.603, -6.605], [2.464, 2.322, -6.554], [-2.324, 2.317, -6.522], [-2.486, 6.97, -6.576], [-6.959, 9.278, -4.92], [2.32, 4.639, -4.92], [-2.32, 4.639, -4.92], [-2.32, 9.278, -4.92], [0.0, 9.278, -3.28], [-4.639, 9.278, -3.28], [4.639, 4.639, -3.28], [0.0, 4.639, -3.28], [-4.639, 6.959, -1.64], [-4.639, 11.598, -1.64], [0.0, 2.32, -1.64], [0.0, 6.959, -1.64], [-2.32, 2.32, 0.0], [-2.32, 6.959, 0.0], [-2.32, 11.598, 0.0], [2.32, 2.32, 0.0], [-2.32, 4.639, 1.64], [-2.32, 9.278, 1.64], [-6.959, 9.278, 1.64], [2.32, 4.639, 1.64], [4.639, 4.639, 3.28], [0.0, 4.639, 3.28], [0.0, 9.278, 3.28], [-4.639, 9.278, 3.28], [0.0, 2.32, 4.92], [0.0, 6.959, 4.92], [-4.639, 6.959, 4.92], [-4.639, 11.598, 4.92], [-2.326, 11.586, 6.605], [2.327, 2.289, 6.554], [2.317, 6.91, 6.529], [-2.331, 7.054, 6.541], [-2.486, 4.662, 8.053], [2.595, 4.615, 8.124], [-2.215, 9.27, 8.331], [-7.025, 9.295, 8.318], [0.044, 4.673, 9.231], [-4.622, 9.217, 9.823], [0.075, 8.859, 10.1], [0.218, 0.543, 10.278], [-4.247, 6.815, 11.371], [-5.245, 11.708, 11.277], [-0.962, 2.932, 11.368], [0.709, 6.349, 11.397], [-7.531, 9.546, 12.29], [-3.946, 13.037, 13.317], [-6.663, 10.641, 13.651], [-5.376, 7.387, 13.736], [0.325, 8.425, 13.764], [-0.135, 4.42, 13.781], [1.347, 2.947, 13.757], [-1.745, 5.896, 13.799], [-4.978, 9.259, 13.873], [-2.626, 11.535, 13.846], [3.792, 5.004, 13.771], [-3.182, 4.785, 14.789], [-0.863, 7.24, 14.823], [2.466, 4.194, 15.188], [-1.42, 3.42, 15.09], [-3.673, 10.238, 15.085], [0.847, 5.724, 15.052], [-5.228, 11.878, 15.144], [-0.074, 1.707, 14.93], [-7.65, 9.56, 15.13], [-4.432, 6.477, 15.215], [-2.211, 8.766, 15.142], [2.086, 6.759, 16.361], [0.687, 8.514, 16.557], [-1.686, 6.194, 16.637], [-2.601, 11.405, 16.711], [1.158, 2.813, 16.588], [-4.822, 9.232, 16.636], [3.772, 5.381, 16.689], [-3.91, 13.031, 16.55], [-6.438, 10.721, 16.668], [-1.041, 9.911, 16.698], [-3.292, 7.679, 16.645], [-0.179, 4.513, 16.716], [-2.364, 8.748, 18.206], [1.003, 5.876, 18.096], [-5.181, 12.056, 18.094], [-4.457, 6.538, 18.137], [-1.552, 3.282, 18.052], [-7.699, 9.528, 18.193], [0.125, 1.923, 18.296], [-5.996, 8.113, 17.951], [-2.827, 5.028, 18.225], [2.425, 4.167, 17.917], [-3.828, 10.367, 18.302], [-0.562, 7.51, 18.042], [-1.516, 6.305, 19.592], [1.469, 3.11, 19.656], [-5.025, 8.951, 19.663], [0.582, 8.404, 19.648], [3.6, 5.208, 19.558], [-2.455, 11.576, 19.609], [-4.069, 13.027, 19.867], [-1.033, 9.899, 19.467], [2.106, 6.814, 19.797], [-6.32, 10.706, 19.446], [-3.348, 7.505, 19.795], [-0.234, 4.521, 19.442], [-1.307, 3.558, 21.13], [-7.524, 9.767, 21.075], [-4.708, 6.339, 21.19], [0.785, 5.627, 21.05], [-5.4, 11.808, 21.151], [-2.094, 8.854, 21.141], [-3.762, 10.297, 20.998], [-0.501, 7.374, 21.36], [2.536, 4.336, 21.224], [-6.264, 7.949, 21.331], [-2.86, 5.08, 20.963], [0.12, 1.947, 20.974]]}}, {"contact_face": "(110)", "contact_strains_percent": [5.5, -0.5], "area_angstrom2": 86.1, "formula": "Cd28N54Ta49Te32", "electron_barrier_eV": 0.44, "hole_barrier_eV": 0.8, "interface_energy_J_per_m2": 0.68, "rough_electron_barriers_at_the_semiconductors_upper_and_lower_faces_from_the_field_in_its_middle_eV": [0.73, 0.16], "k_mesh": [4, 4, 1], "largest_force_eV_per_angstrom": 0.137, "relaxation_settled": true, "thickest_mixed_layer_angstrom": 0.0, "contact_atoms": 103, "contact_atoms_over_3.6_angstrom_from_the_semiconductors": 85, "structure_from_the_learned_potential": {"lattice_angstrom": [[9.278, 0.0, 0.0], [0.0, 9.278, 0.0], [-2.661, 2.016, 39.225]], "species": ["Ta", "Ta", "Ta", "Ta", "Ta", "Ta", "N", "N", "N", "N", "N", "N", "N", "N", "Ta", "N", "N", "Ta", "Ta", "N", "N", "Ta", "Ta", "N", "N", "N", "Ta", "Ta", "Ta", "N", "Ta", "N", "N", "Ta", "Te", "Te", "Te", "Te", "Cd", "Cd", "Cd", "Cd", "Te", "Te", "Te", "Te", "Cd", "Cd", "Cd", "Cd", "Te", "Te", "Te", "Te", "Cd", "Cd", "Cd", "Cd", "Te", "Te", "Te", "Te", "Cd", "Cd", "Cd", "Cd", "Te", "Te", "Te", "Te", "Cd", "Cd", "Cd", "Cd", "Te", "Te", "Te", "Te", "Cd", "Cd", "Cd", "Cd", "Te", "Te", "Te", "Te", "Cd", "Cd", "Cd", "Cd", "Te", "Te", "Te", "Te", "Ta", "Ta", "N", "N", "N", "Ta", "N", "N", "N", "Ta", "Ta", "Ta", "Ta", "N", "Ta", "N", "N", "Ta", "N", "N", "N", "N", "N", "N", "N", "N", "Ta", "N", "Ta", "Ta", "Ta", "Ta", "Ta", "Ta", "Ta", "Ta", "Ta", "Ta", "Ta", "N", "N", "N", "N", "N", "N", "Ta", "Ta", "Ta", "Ta", "Ta", "Ta", "N", "N", "N", "N", "N", "N", "Ta", "Ta", "Ta", "Ta", "Ta", "Ta", "N", "N", "N", "N", "N", "N"], "cartesian_positions_angstrom": [[6.853, 5.48, -16.648], [2.234, 5.528, -16.742], [6.947, 8.599, -16.693], [2.237, 8.562, -16.651], [2.207, 2.481, -16.621], [6.937, 2.378, -16.632], [4.615, 8.61, -16.673], [4.588, 2.42, -16.633], [-0.108, 5.471, -16.662], [-0.016, 8.582, -16.747], [-0.046, 2.416, -16.702], [4.513, 5.52, -16.706], [6.918, 0.883, -15.149], [7.184, 7.047, -15.217], [0.27, 7.096, -15.219], [7.137, 3.928, -15.11], [2.486, 0.87, -15.164], [4.677, 0.893, -15.013], [0.168, 3.828, -15.084], [2.41, 3.951, -15.153], [2.455, 7.104, -15.086], [4.525, 7.02, -15.012], [4.908, 3.989, -15.073], [4.988, 8.558, -13.854], [5.014, 2.391, -13.78], [9.169, 8.651, -13.878], [7.049, 8.612, -13.774], [7.412, 5.547, -13.732], [2.225, 5.425, -13.841], [4.492, 5.479, -13.803], [1.105, 0.815, -13.709], [9.205, 2.366, -13.683], [0.106, 5.538, -13.684], [7.035, 2.412, -13.515], [2.302, 8.848, -11.531], [2.351, 4.021, -11.446], [6.996, 4.33, -11.315], [7.01, 0.532, -11.29], [4.497, 0.241, -9.885], [4.505, 4.74, -9.84], [0.178, 4.584, -9.802], [0.154, 0.021, -9.752], [4.65, 7.089, -8.305], [9.26, 6.919, -8.226], [4.653, 2.428, -8.147], [0.045, 2.296, -8.115], [6.983, 2.311, -6.523], [6.931, 6.957, -6.562], [2.361, 2.316, -6.497], [2.342, 6.959, -6.579], [6.959, 4.639, -4.92], [6.959, 9.278, -4.92], [2.32, 4.639, -4.92], [2.32, 9.278, -4.92], [0.0, 0.0, -3.28], [0.0, 4.639, -3.28], [4.639, 0.0, -3.28], [4.639, 4.639, -3.28], [0.0, 2.32, -1.64], [0.0, 6.959, -1.64], [4.639, 2.32, -1.64], [4.639, 6.959, -1.64], [2.32, 6.959, 0.0], [2.32, 2.32, 0.0], [6.959, 6.959, 0.0], [6.959, 2.32, 0.0], [2.32, 9.278, 1.64], [2.32, 4.639, 1.64], [6.959, 9.278, 1.64], [6.959, 4.639, 1.64], [4.639, 4.639, 3.28], [4.639, 0.0, 3.28], [9.278, 4.639, 3.28], [9.278, 0.0, 3.28], [4.639, 6.959, 4.92], [4.639, 2.32, 4.92], [9.278, 6.959, 4.92], [9.278, 2.32, 4.92], [6.958, 2.384, 6.577], [6.946, 6.866, 6.591], [2.278, 2.176, 6.549], [2.309, 6.996, 6.541], [7.534, 4.619, 8.152], [2.602, 4.604, 8.033], [6.912, -0.0, 8.22], [2.079, -0.039, 8.347], [5.133, 4.43, 9.38], [4.562, 0.063, 9.754], [9.034, -0.023, 10.144], [1.773, 5.849, 10.379], [4.367, 6.776, 11.036], [8.978, 2.737, 11.154], [4.177, 2.494, 11.229], [8.666, 6.616, 11.413], [8.858, 4.58, 13.441], [5.672, 2.824, 13.482], [6.794, 4.385, 13.559], [6.834, 1.316, 13.594], [1.729, 4.439, 13.619], [8.922, 1.487, 13.645], [1.753, 1.342, 13.626], [6.366, 7.535, 13.742], [2.246, 7.534, 13.679], [4.357, 7.481, 13.756], [2.141, 2.912, 14.796], [1.943, 5.958, 14.854], [1.915, 9.087, 14.839], [9.011, 9.077, 14.906], [6.849, 5.955, 14.942], [9.038, 5.989, 14.974], [4.278, 2.866, 14.947], [6.868, 9.058, 14.966], [9.096, 2.938, 14.979], [4.274, 5.983, 14.994], [4.238, 9.042, 15.002], [1.942, 4.39, 16.461], [6.574, 4.488, 16.506], [1.951, 1.368, 16.471], [6.562, 1.26, 16.519], [1.899, 7.537, 16.527], [8.849, 7.538, 16.424], [6.492, 7.512, 16.549], [4.249, 1.272, 16.458], [4.237, 4.468, 16.449], [8.808, 4.369, 16.504], [8.801, 1.377, 16.555], [4.157, 7.525, 16.649], [6.873, 5.983, 18.041], [2.212, 5.941, 18.008], [6.872, 9.046, 18.051], [2.219, 9.104, 18.033], [6.826, 2.884, 17.91], [2.252, 2.885, 17.998], [4.597, 2.881, 17.95], [9.256, 2.899, 18.044], [4.586, 5.934, 18.053], [9.214, 5.942, 17.986], [4.593, 9.09, 18.071], [9.226, 9.105, 18.015], [4.232, 7.508, 19.52], [8.888, 7.514, 19.495], [4.24, 1.366, 19.496], [8.852, 1.38, 19.539], [4.235, 4.395, 19.494], [8.847, 4.408, 19.54], [1.873, 4.42, 19.539], [6.515, 4.399, 19.515], [1.861, 7.507, 19.518], [6.475, 7.502, 19.527], [1.879, 1.378, 19.547], [6.523, 1.361, 19.52], [2.232, 9.081, 21.024], [6.868, 9.032, 21.001], [2.238, 2.898, 21.048], [6.854, 2.886, 21.093], [2.224, 5.962, 21.05], [6.856, 5.98, 21.015], [9.221, 5.95, 21.02], [4.568, 5.948, 21.034], [9.232, 9.111, 20.995], [4.57, 9.057, 21.026], [9.196, 2.898, 21.098], [4.567, 2.889, 21.042]]}, "structure_relaxed_in_r2scan": {"lattice_angstrom": [[9.278, 0.0, 0.0], [0.0, 9.278, 0.0], [-2.671, 2.13, 39.26]], "species": ["Ta", "Ta", "Ta", "Ta", "Ta", "Ta", "N", "N", "N", "N", "N", "N", "N", "N", "Ta", "N", "N", "Ta", "Ta", "N", "N", "Ta", "Ta", "N", "N", "N", "Ta", "Ta", "Ta", "N", "Ta", "N", "N", "Ta", "Te", "Te", "Te", "Te", "Cd", "Cd", "Cd", "Cd", "Te", "Te", "Te", "Te", "Cd", "Cd", "Cd", "Cd", "Te", "Te", "Te", "Te", "Cd", "Cd", "Cd", "Cd", "Te", "Te", "Te", "Te", "Cd", "Cd", "Cd", "Cd", "Te", "Te", "Te", "Te", "Cd", "Cd", "Cd", "Cd", "Te", "Te", "Te", "Te", "Cd", "Cd", "Cd", "Cd", "Te", "Te", "Te", "Te", "Cd", "Cd", "Cd", "Cd", "Te", "Te", "Te", "Te", "Ta", "Ta", "N", "N", "N", "Ta", "N", "N", "N", "Ta", "Ta", "Ta", "Ta", "N", "Ta", "N", "N", "Ta", "N", "N", "N", "N", "N", "N", "N", "N", "Ta", "N", "Ta", "Ta", "Ta", "Ta", "Ta", "Ta", "Ta", "Ta", "Ta", "Ta", "Ta", "N", "N", "N", "N", "N", "N", "Ta", "Ta", "Ta", "Ta", "Ta", "Ta", "N", "N", "N", "N", "N", "N", "Ta", "Ta", "Ta", "Ta", "Ta", "Ta", "N", "N", "N", "N", "N", "N"], "cartesian_positions_angstrom": [[6.844, 5.393, -16.629], [2.22, 5.419, -16.79], [6.92, 8.507, -16.752], [2.191, 8.429, -16.683], [2.178, 2.417, -16.654], [6.913, 2.263, -16.741], [4.622, 8.533, -16.628], [4.591, 2.318, -16.598], [-0.182, 5.387, -16.646], [-0.043, 8.514, -16.776], [-0.041, 2.3, -16.744], [4.413, 5.412, -16.73], [6.834, 0.796, -15.18], [7.154, 6.934, -15.192], [0.255, 7.058, -15.266], [7.143, 3.866, -15.141], [2.48, 0.774, -15.211], [4.572, 0.826, -14.891], [0.211, 3.729, -15.171], [2.438, 3.88, -15.177], [2.465, 6.971, -15.192], [4.911, 6.951, -15.147], [4.912, 3.948, -15.119], [4.954, 8.55, -13.809], [4.997, 2.323, -13.754], [9.139, 8.584, -13.916], [6.997, 8.531, -13.817], [7.55, 5.418, -13.743], [2.28, 5.388, -13.903], [4.442, 5.432, -13.906], [1.062, 0.742, -13.792], [9.145, 2.263, -13.744], [0.205, 5.449, -13.703], [7.037, 2.39, -13.593], [2.248, 8.873, -11.559], [2.38, 4.045, -11.43], [7.002, 4.298, -11.337], [7.005, 0.41, -11.332], [4.489, 0.257, -9.956], [4.513, 4.754, -9.821], [0.186, 4.592, -9.826], [0.13, 0.009, -9.759], [4.634, 7.118, -8.307], [9.252, 6.912, -8.215], [4.643, 2.416, -8.157], [0.027, 2.301, -8.126], [6.966, 2.311, -6.533], [6.914, 6.958, -6.57], [2.342, 2.317, -6.515], [2.334, 6.958, -6.586], [6.959, 4.639, -4.92], [6.959, 9.278, -4.92], [2.32, 4.639, -4.92], [2.32, 9.278, -4.92], [0.0, 0.0, -3.28], [0.0, 4.639, -3.28], [4.639, 0.0, -3.28], [4.639, 4.639, -3.28], [0.0, 2.32, -1.64], [0.0, 6.959, -1.64], [4.639, 2.32, -1.64], [4.639, 6.959, -1.64], [2.32, 6.959, 0.0], [2.32, 2.32, 0.0], [6.959, 6.959, 0.0], [6.959, 2.32, 0.0], [2.32, 9.278, 1.64], [2.32, 4.639, 1.64], [6.959, 9.278, 1.64], [6.959, 4.639, 1.64], [4.639, 4.639, 3.28], [4.639, 0.0, 3.28], [9.278, 4.639, 3.28], [9.278, 0.0, 3.28], [4.639, 6.959, 4.92], [4.639, 2.32, 4.92], [9.278, 6.959, 4.92], [9.278, 2.32, 4.92], [6.957, 2.399, 6.592], [6.94, 6.874, 6.599], [2.282, 2.205, 6.549], [2.312, 6.977, 6.56], [7.524, 4.635, 8.164], [2.569, 4.595, 8.076], [6.924, 0.003, 8.22], [2.126, -0.024, 8.305], [5.117, 4.463, 9.388], [4.569, 0.07, 9.767], [9.098, -0.032, 10.093], [1.735, 5.604, 10.556], [4.319, 6.786, 11.05], [9.012, 2.708, 11.21], [4.263, 2.501, 11.299], [8.684, 6.656, 11.474], [8.853, 4.611, 13.527], [5.684, 2.866, 13.579], [6.819, 4.426, 13.61], [6.838, 1.37, 13.681], [1.738, 4.449, 13.689], [8.926, 1.505, 13.693], [1.745, 1.382, 13.702], [6.332, 7.597, 13.791], [2.208, 7.573, 13.694], [4.334, 7.514, 13.742], [2.19, 2.938, 14.882], [2.105, 5.94, 14.915], [1.926, 9.071, 14.844], [9.002, 9.123, 14.97], [6.846, 6.002, 15.0], [9.023, 6.006, 15.023], [4.264, 2.888, 15.011], [6.893, 9.069, 15.024], [9.09, 2.929, 15.048], [4.31, 6.042, 15.022], [4.172, 9.061, 15.061], [1.888, 4.369, 16.534], [6.569, 4.553, 16.539], [1.94, 1.398, 16.504], [6.558, 1.275, 16.549], [1.845, 7.545, 16.499], [8.829, 7.529, 16.411], [6.424, 7.553, 16.569], [4.206, 1.272, 16.574], [4.166, 4.564, 16.492], [8.802, 4.385, 16.538], [8.798, 1.392, 16.638], [4.141, 7.573, 16.699], [6.857, 6.074, 18.107], [2.16, 5.961, 18.045], [6.85, 9.046, 18.106], [2.176, 9.117, 18.046], [6.792, 2.93, 17.869], [2.239, 2.896, 18.102], [4.573, 2.934, 17.948], [9.263, 2.916, 18.118], [4.597, 5.991, 18.106], [9.177, 5.962, 18.013], [4.649, 9.091, 18.13], [9.242, 9.088, 18.032], [4.159, 7.539, 19.579], [8.884, 7.558, 19.538], [4.252, 1.391, 19.522], [8.835, 1.364, 19.592], [4.239, 4.419, 19.516], [8.809, 4.432, 19.6], [1.797, 4.447, 19.573], [6.48, 4.426, 19.508], [1.8, 7.525, 19.537], [6.334, 7.534, 19.561], [1.802, 1.362, 19.578], [6.455, 1.39, 19.506], [2.225, 9.076, 21.025], [6.772, 9.046, 21.01], [2.216, 2.91, 21.084], [6.875, 2.882, 21.028], [2.229, 5.982, 21.047], [6.787, 6.024, 21.029], [9.28, 5.974, 21.025], [4.586, 5.997, 21.078], [9.326, 9.128, 21.045], [4.589, 9.077, 21.065], [9.186, 2.92, 21.138], [4.626, 2.906, 21.053]]}}], "notes_on_the_results": {"notes": ["in cells 1, 2 and 3 the two interfaces together are rich in the semiconductor's anions, as the search could choose among a face's endings and add atoms; a real contact with fewer to draw on could have another barrier", "at this strain the contact's ideal crystal is unstable, and distorts in the cell as it does in the bulk; the interface energy is rough, since a thin film needn't distort just as that bulk does, and each 0.03 eV an atom between them is worth about 0.3 J/m², or 42% of the interface energy", "at electron barriers under 0.12 eV the Fermi level is inside r²SCAN's own conduction band, whose electrons may hold the barrier up", "the search could add or remove atoms at the chemical potentials given, as if from a reservoir, and the interface energy includes what that gained; had the two crystals been their only source, with pure elements left over, the same cells would give 1.40 J/m², or less if those elements reacted in turn", "the calculated gap is 0.2 to 0.4 eV narrower than the measured one"]}, "run_times": ["structure search with the learned potential PET-MAD, 5 runs (80 to 167 atoms): 478 to 1,033 s each on 16 vCPUs (AMD EPYC, Intel Xeon).", "r²SCAN relaxation in our DFT code, 3 runs (162 to 167 atoms): 1,099 to 1,641 s each on 16 vCPUs (AMD EPYC).", "r²SCAN single point in our DFT code (167 atoms): 684 s on 60 vCPUs (Intel Xeon).", "r²SCAN single point in our DFT code (162 atoms): 231 s on 16 vCPUs (AMD EPYC).", "r²SCAN single point in our DFT code (163 atoms): 204 s on 60 vCPUs (Intel Xeon).", "relaxation of the strained bulk contact with the learned potential PET-MAD, 3 runs (2 atoms): 15 to 16 s each on 4 vCPUs (AMD EPYC).", "relaxations of a shaken bulk supercell with the learned potential PET-MAD, 3 runs (72 atoms): 63 to 135 s each on 16 vCPUs (AMD EPYC).", "r²SCAN relaxation of a bulk supercell of the contact in our DFT code, 3 runs (72 atoms): 203 to 471 s each on 16 vCPUs (Intel Xeon).", "r²SCAN single point of a bulk supercell of the contact in our DFT code, 6 runs (72 atoms): 46 to 191 s each on 16 vCPUs (Intel Xeon).", "r²SCAN single points of the bulk references in our DFT code (2 atoms): 4 s on 16 vCPUs (AMD EPYC)."]}